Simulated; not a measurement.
{"formula": "YPt4Au8", "space_group": "I4/mmm", "property": "Mössbauer parameters", "of": {"nucleus": "197Au"}, "method": {"name": "r²SCAN", "program": "dft", "known_error": "Those of linear gold(I) were 11 to 38% too small, and those of square-planar gold(III) up to 1.9 mm/s off, most of all where the measured one is near zero."}, "notes": ["Spin–orbit coupling is left out, which can move the gradients at and beside Pt and Au. In our tests it moved some heavy elements' by next to nothing, and Bi's in Bi₂Se₃ by over half."], "structure": {"cell": {"a": 9.176, "c": 5.686}, "sites": [["Y", "2a", 0, 0, 0], ["Pt", "8f", 0.25, 0.25, 0.25], ["Au", "8i", 0.3259, 0, 0], ["Au", "8j", 0.2813, 0.5, 0]], "relaxed_in": "r²SCAN", "starting_structure": "a guess, made by putting other elements into a known structure and scaling its cell"}, "values": {"sites": {"Au1": {"isomer_shift_mm_per_s": null, "quadrupole_splitting_mm_per_s": 2.99, "Vzz_1e21_V_per_m2": 26.1, "asymmetry": 0.7, "Vzz_axis": "at right angles to c (towards a neighbouring Y)"}, "Au2": {"isomer_shift_mm_per_s": null, "quadrupole_splitting_mm_per_s": -2.81, "Vzz_1e21_V_per_m2": -25.9, "asymmetry": 0.39, "Vzz_axis": "at right angles to c"}}}, "ground_state": {"method": "r²SCAN", "program": "dft", "energy_above_hull_meV_per_atom": 112, "magnetic_order": "none"}, "notes_on_the_results": {"notes": ["The parameters are for atoms at rest. Velocities are for the γ ray of 77.3 keV. The splitting has the sign of eQVzz, for the ground level's tabulated quadrupole moment Q of +547 mb (Stone, IAEA, INDC(NDS)-0833, 2021). A site's number counts its element's sites in the structure's order.", "At Au1 the isomer shift comes out as +1.13 mm/s.", "At Au2 the isomer shift comes out as +1.06 mm/s.", "By Löwdin's projections in the DFT code, Au1's d orbitals hold 9.72 electrons, and dxy + dx²−y² − (dxz + dyz)/2 − dz² is 0.00, with z along the axis of Vzz; Au2's d orbitals hold 9.70 electrons, and dxy + dx²−y² − (dxz + dyz)/2 − dz² is +0.07, with z along the axis of Vzz. These counts move charge from anions to cations, so they compare only between sites with like neighbours, and to about 0.03 electron. A positive imbalance makes Vzz more positive, but uneven p orbitals, which aren't counted, often outweigh it.", "The isomer shift is against a source in Pt, from the density at the nucleus by a straight line that is fitted to the measured shifts of 12 sites. It misses those by nearly a fifth of their range, so the shift isn't given as a value."]}, "run_times": {"this_property": ["r²SCAN single point with electric field gradients (13 atoms, 768 k-points): 1.8 min on 4 vCPUs (Intel Xeon).", "r²SCAN single point with electric field gradients on a coarser k-mesh as a check (13 atoms, 360 k-points): 50 s on 4 vCPUs (Intel Xeon).", "r²SCAN single point (13 atoms, 360 k-points): 24 s on 4 vCPUs (AMD EPYC).", "Together these used 12 vCPU-minutes."]}}